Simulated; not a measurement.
{"formula": "Hf3PtCu2Zn3", "space_group": "P-62m", "property": "optical response and colour of a metal", "method": {"name": "r²SCAN", "program": "dft", "known_error": "In our tests on 21 metals, its reflectance near 633 nm missed the measured one by 4 percentage points in the median, but by 19 to 28 in copper, TiN and AuAl₂, and in an earlier test by 38 in VN."}, "notes": ["The spectrum is that of independent particles, without local fields or spin–orbit coupling. The free electrons' damping isn't calculated, but taken as 0.1 eV. The transitions between bands are smeared by 0.1 eV, and their lifetimes, which would smooth peaks and dips, are left out.", "A reflectance is a flat surface's at normal incidence, and the colour is that of its mirror reflection in daylight. They and ε are means over polarisations. The film is free-standing and has that mean ε, and the sunlight is AM1.5G. The sphere is far smaller than the wavelength, and a value for a range is a mean over photon energy.", "r²SCAN puts the filled d bands of Cu too high, so any transitions from them begin too low, in a true metal by some tenths of an eV.", "The lowest plasmon is taken as the first energy at which ε₁ rises through zero with an ε₂ under 2, or under 5 if that zero is sharp. The strongest peak of energy loss can lie far higher. Over 8 eV ε₁ often grazes zero, so the plasmon can be many eV wide, and another zero could have counted. Its energy hasn't been tested against measurement."], "structure": {"cell": {"a": 6.846, "c": 3.59}, "sites": [["Hf", "3f", 0.4037, 0, 0], ["Pt", "1a", 0, 0, 0], ["Cu", "2d", "1/3", "2/3", 0.5], ["Zn", "3g", 0.7285, 0, 0.5]], "relaxed_in": "r²SCAN", "starting_structure": "a calculated one from the Open Quantum Materials Database"}, "values": {"unscreened_plasma_energy_of_free_electrons_eV": 3.51, "least_unscreened_plasma_energy_over_polarisations_eV": 2.29, "polarisation_of_plasmon_and_onset": "along c", "lowest_plasmon_eV": 13.88, "interband_onset_eV": null, "reflectance_percent": {"450 nm": 56, "550 nm": 63, "633 nm": 55, "650 nm": 53}, "permittivity_at_633_nm": {"ε1": 9.8, "ε2": 27}, "interband_ε2": {"0.5 eV": 75, "0.75 eV": 46, "1 eV": 25, "1.25 eV": 17, "1.5 eV": 15, "2 eV": 29, "3 eV": 9.1, "5 eV": 9.4}, "colour_CIELAB": {"L*": 82, "a*": -6, "b*": 6, "C*": 8}, "sunlight_absorbed_by_an_opaque_piece_percent": 43, "daylight_through_a_10_nm_film_percent": 17, "width_of_hyperbolic_range_eV": 0.0, "absorption_of_a_small_sphere_in_water_um2_per_um3": {"400 to 700 nm": 17, "700 to 1350 nm": 6.1}, "mean_interband_ε2_from_800_to_2500_nm": 32}, "ground_state": {"method": "r²SCAN", "program": "dft", "energy_above_hull_meV_per_atom": 55, "magnetic_order": "none"}, "notes_on_the_results": {"notes": ["The free electrons' plasma energy is 3.51 eV (2.3 across c and 5.1 along c). The plasmon is given for light polarised along c, where the crystal conducts best. That polarisation's ε₁ first rises through zero at 1.54 eV, but with an ε₂ of 12 that is too damped to count as a plasmon. The lowest zero that is sharp, or has little loss, is the plasmon at 13.88 eV.", "Up to 8 eV, the mean ε₂ of the transitions between bands has local peaks of 31 at 2.1 eV and 11 at 3.6 eV. For light polarised along c, the ε₂ of the transitions between bands is already over 1 at 0.3 eV, the lowest energy that is looked at, so no onset is given. A clear window, in which it stays under 1 just above the plasmon, is looked for only where the plasmon lies under 5 eV.", "Between 0.5 and 5 eV, a small sphere of it in water absorbs with its most prominent peak at 2.96 eV, where its cross-section for each volume is 33 μm² per μm³ and ε is −0.59 + 7.5i for the polarisation that absorbs most. By 5 eV that cross-section has risen further, to 44. The sphere's plasmon needs ε₁ near −3.5 and a small ε₂.", "From 5.10 eV to 5.55 eV, ε₁ is negative for one polarisation and positive for another, and that is the widest of several such stretches. But to count as hyperbolic it has to be larger in size than ε₂ in both, and no such range is 0.05 eV wide. Within that stretch it comes nearest at 5.21 eV, where ε is 1.5 + 9.7i across c and −1.8 + 11i along c."]}, "run_times": {"this_property": ["r²SCAN single point with independent-particle optics (9 atoms, 588 k-points, 151 bands, k·p interpolation between the k-points): 2.8 min on 4 vCPUs (Intel Xeon)."]}}